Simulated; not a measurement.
{"formula": "KCuZrS3", "space_group": "Cmcm", "property": "effective masses", "method": {"name": "r²SCAN without spin–orbit coupling or phonons, as the bare bands' conductivity masses, averaged over each edge's carriers at 300 K", "program": "The DFT code and BoltzTraP2 26.3.1"}, "notes": ["A carrier's mass is the harmonic mean over directions.", "The distance to the next band is the least at one k-point, among the states within 0.1 eV of the edge.", "Coordinates of k are in the reciprocal axes of the conventional cell.", "The remaining notes are on the crystal's structure and ground state.", "r²SCAN puts Cu's and Ag's filled d levels too high, so such a compound's gap is typically 0.6 to 1.1 eV too narrow, and can close."], "caution": "Some of these results are doubtful; see the notes after them.", "structure": {"cell": {"a": 3.753, "b": 14.108, "c": 9.807}, "sites": [["K", "4c", 0, 0.2557, 0.25], ["Cu", "4c", 0, 0.5342, 0.25], ["Zr", "4a", 0, 0, 0], ["S", "4c", 0, 0.9368, 0.25], ["S", "8f", 0, 0.379, 0.5544]], "relaxed_in": "r²SCAN", "starting_structure": "a calculated one from the Materials Project"}, "values": {"electron_mass_mₑ": 0.9, "electron_masses_by_direction_mₑ": {"along a": 0.32, "along c": 7.3, "along b": 14}, "electron_density_of_states_mass_mₑ": 3.0, "effective_density_of_conduction_states_at_300_K_per_cm3": 1.3e+20, "conduction_bottom_at": "zone-boundary point k = (0, 1, 0)", "distance_to_the_next_conduction_band_eV": 0.0, "hole_mass_mₑ": 0.69, "hole_masses_by_direction_mₑ": {"along a": 0.31, "along c": 0.88, "along b": 21}, "hole_density_of_states_mass_mₑ": 1.3, "effective_density_of_valence_states_at_300_K_per_cm3": 3.9e+19, "valence_top_at": "Γ", "distance_to_the_next_valence_band_eV": 0.28}, "ground_state": {"method": "r²SCAN", "program": "dft", "energy_above_hull_meV_per_atom": 0, "magnetic_order": "none"}, "notes_on_the_results": {"notes": ["The conduction band comes within 0.02 eV of its bottom at Γ too.", "The gap of these bands, 0.85 eV, is well under HSE06's with spin–orbit coupling, 1.49, so their edges may be other states than the real ones, or have other shapes."], "on_the_method": {"known_error": "These bands' gap is far from HSE06's, which our tests don't cover, and a light band's mass can then be off by a factor of two or more."}}, "run_times": {"this_property": ["r²SCAN single point with band energies, 6 runs (12 atoms, 120 k-points): from 9 s (bands at 54 k-points) to 18 s (bands at 320 k-points) on 16 vCPUs (AMD EPYC), summing to 77 s.", "BoltzTraP2, band interpolation and Boltzmann transport (12 atoms, 4 bands, 680 irreducible k-points): 21 s on 4 vCPUs (AMD EPYC).", "Together these used 22 vCPU-minutes."]}}